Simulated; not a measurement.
{"material": "amorphous Ti₀.₈P₀.₂O₂.₁ on Ge", "family": "amorphous insulators on silicon, germanium and other cubic channels", "design": {"channel": "Ge", "host": "Ti", "guest": "P", "share": 0.2, "nitrogen": 0}, "what": "one periodic stack of amorphous Ti₀.₈P₀.₂O₂.₁ and Ge(001), with two interfaces", "formula": "Ti32Ge88O100P8", "method": "A stack is periodic, with two abrupt interfaces on Ge(001), and has no native oxide, interlayer, hydrogen or fixed charge. The insulator has just enough extra anions to take the electrons of the faces' cut bonds. The insulator was melted and quenched between the faces by the learned potential PET-MAD, with every mass set to 25 u, under restraints that keep the channel whole, its back bonds free of anions, the anions apart and the film unpolarised. Then r²SCAN relaxed it for up to about eight steps at one k-point, with the channel's inner planes held, and lined up the two sides by the potentials at their atoms. The insulator's edges are medians over 6 cells of the glass alone, which PET-MAD quenched and r²SCAN relaxed. They are from PBE0 with 1/ε∞ of exact exchange, in one snapshot of PET-MAD's zero-point and 300 K vibrations. The channel's edges are HSE06's at r²SCAN's lattice, with the valence edge raised as spin–orbit coupling raises r²SCAN's. The code is our DFT code, but for the channel's lattice and spin–orbit shift and the glass's ε∞, which are VASP's.", "check_against_measurements": {"summary": "This method failed its check, against internal photoemission from one group on 12 channels and photoemission from seven groups on silicon. Between channels, a change in the insulator's conduction edge over the channel's valence edge was 0.68 eV off (root mean square), where 0.5 was allowed and predicting no change gives 0.70. A change of insulator was 0.69 eV off for electrons, against 0.64, and 0.87 for holes, against 0.92. Without silica, both were about twice as far off as predicting no change. Against internal photoemission, the conduction edges of insulators other than silica lay 0.5 eV too low on silicon, on average, and 0.5 eV too high on germanium. Barriers for holes were 0.7 eV too high on average, and Al₂O₃'s and HfO₂'s on silicon 0.9 to 2.3 eV too high. Nine of the alloy channels weren't compared, SiGe among them. The channel's gap, which the barrier for electrons subtracts, is unchecked, as are the density, the permittivity and the bonds.", "properties": {}}, "caveats": ["The potential feels no long-range field, and it sets where the ions near the interface end up, and so the interface's dipole. Melting eight pairs again in r²SCAN moved their mean barriers by up to 0.7 eV, and the standard errors leave that out.", "A stack has a gap if r²SCAN gives it over 0.3 eV at its one k-point. The others are averaged in, and the mean is unsound if they are the majority.", "By our own rule, a cell is partly crystallised if its cations' strongest Bragg peak is over half a perfect crystal's. Glassy ones have 0.15 to 0.4 of it, and some lie between.", "The hybrid's gaps of these glasses can miss those of real films by about 2 eV either way. Silica's is 9.9 eV against a measured 8.9 (Afanas'ev and Stesmans, 2000)."], "this_stack": {"electron_barrier_ev": 1.407, "hole_barrier_ev": 3.321, "r2scan_gap_at_one_k_point_ev": 0.855}, "mean_of_all_stacks": {"electron_barrier_ev": 1.644, "hole_barrier_ev": 3.087, "percent_with_a_gap": 100.0}, "partly_crystallised": false, "strongest_bragg_peak_of_the_cations": 0.241, "mean_atom_of_the_channel_faces": {"bonds_to_insulator_anions": 2.062, "bonds_to_insulator_cations": 0.062, "bonds_along_the_face": 0.0, "share_with_under_four_bonds": 0.0}, "largest_force_left_ev_angstrom": 0.123, "quench_ps": 14.4, "structure_from_learned_potential": {"lattice_angstrom": [[11.361, 0.0, 0.0], [0.0, 11.361, 0.0], [0.0, 0.0, 32.786]], "sites_fractional": [["Ge", 0.0371, 0.0478, 0.4342], ["Ge", 0.2457, 0.2488, 0.424], ["Ge", 0.9804, 0.4886, 0.4327], ["Ge", 0.28, 0.7746, 0.434], ["Ge", 0.4832, 0.9915, 0.44], ["Ge", 0.7818, 0.2695, 0.4328], ["Ge", 0.457, 0.4441, 0.4396], ["Ge", 0.7354, 0.7379, 0.4325], ["Ge", 0.1213, 0.3842, 0.3876], ["Ge", 0.3798, 0.1194, 0.3892], ["Ge", 0.1293, 0.8821, 0.3938], ["Ge", 0.3817, 0.6172, 0.395], ["Ge", 0.6199, 0.3683, 0.3942], ["Ge", 0.8873, 0.1332, 0.3878], ["Ge", 0.6253, 0.8856, 0.3939], ["Ge", 0.872, 0.6267, 0.3895], ["Ge", 0.0041, 0.2564, 0.3443], ["Ge", 0.2504, 0.9987, 0.3468], ["Ge", 0.0022, 0.7542, 0.3491], ["Ge", 0.2531, 0.5068, 0.3476], ["Ge", 0.503, 0.2475, 0.3474], ["Ge", 0.7535, 0.0034, 0.3487], ["Ge", 0.5036, 0.7508, 0.3498], ["Ge", 0.7448, 0.4976, 0.3483], ["Ge", 0.125, 0.125, 0.3032], ["Ge", 0.375, 0.375, 0.3032], ["Ge", 0.125, 0.625, 0.3032], ["Ge", 0.375, 0.875, 0.3032], ["Ge", 0.625, 0.125, 0.3032], ["Ge", 0.875, 0.375, 0.3032], ["Ge", 0.625, 0.625, 0.3032], ["Ge", 0.875, 0.875, 0.3032], ["Ge", 0.0, 0.0, 0.2599], ["Ge", 0.25, 0.25, 0.2599], ["Ge", 0.0, 0.5, 0.2599], ["Ge", 0.25, 0.75, 0.2599], ["Ge", 0.5, 0.0, 0.2599], ["Ge", 0.75, 0.25, 0.2599], ["Ge", 0.5, 0.5, 0.2599], ["Ge", 0.75, 0.75, 0.2599], ["Ge", 0.125, 0.375, 0.2166], ["Ge", 0.375, 0.125, 0.2166], ["Ge", 0.125, 0.875, 0.2166], ["Ge", 0.375, 0.625, 0.2166], ["Ge", 0.625, 0.375, 0.2166], ["Ge", 0.875, 0.125, 0.2166], ["Ge", 0.625, 0.875, 0.2166], ["Ge", 0.875, 0.625, 0.2166], ["Ge", 0.0, 0.25, 0.1733], ["Ge", 0.25, 0.0, 0.1733], ["Ge", 0.0, 0.75, 0.1733], ["Ge", 0.25, 0.5, 0.1733], ["Ge", 0.5, 0.25, 0.1733], ["Ge", 0.75, 0.0, 0.1733], ["Ge", 0.5, 0.75, 0.1733], ["Ge", 0.75, 0.5, 0.1733], ["Ge", 0.125, 0.125, 0.1299], ["Ge", 0.375, 0.375, 0.1299], ["Ge", 0.125, 0.625, 0.1299], ["Ge", 0.375, 0.875, 0.1299], ["Ge", 0.625, 0.125, 0.1299], ["Ge", 0.875, 0.375, 0.1299], ["Ge", 0.625, 0.625, 0.1299], ["Ge", 0.875, 0.875, 0.1299], ["Ge", 0.0042, 0.9903, 0.0869], ["Ge", 0.2507, 0.2487, 0.0868], ["Ge", 0.0018, 0.4953, 0.085], ["Ge", 0.2531, 0.7458, 0.0846], ["Ge", 0.4992, 0.9996, 0.0858], ["Ge", 0.7526, 0.2476, 0.0869], ["Ge", 0.4991, 0.4993, 0.0883], ["Ge", 0.7564, 0.7451, 0.0857], ["Ge", 0.1268, 0.3674, 0.0421], ["Ge", 0.3716, 0.1233, 0.0429], ["Ge", 0.1256, 0.8655, 0.0405], ["Ge", 0.371, 0.608, 0.0426], ["Ge", 0.6263, 0.3775, 0.0473], ["Ge", 0.8756, 0.1142, 0.0469], ["Ge", 0.6218, 0.8667, 0.0455], ["Ge", 0.8797, 0.617, 0.0399], ["Ge", 0.0163, 0.2157, 0.0047], ["Ge", 0.2278, 0.0162, 0.9997], ["Ge", 0.039, 0.7039, 0.997], ["Ge", 0.2602, 0.4738, 0.9947], ["Ge", 0.4881, 0.2701, 0.005], ["Ge", 0.7595, 0.9801, 0.0046], ["Ge", 0.5137, 0.7224, 0.0043], ["Ge", 0.7209, 0.5171, 0.0009], ["Ti", 0.2059, 0.7189, 0.853], ["O", 0.5821, 0.3175, 0.8821], ["O", 0.9824, 0.9579, 0.9128], ["O", 0.4685, 0.1376, 0.6477], ["O", 0.7581, 0.7552, 0.5646], ["Ti", 0.9728, 0.2619, 0.5867], ["O", 0.7918, 0.4396, 0.6695], ["O", 0.8109, 0.9479, 0.7404], ["Ti", 0.2708, 0.1639, 0.8522], ["O", 0.4047, 0.4465, 0.8811], ["P", 0.0172, 0.6829, 0.7363], ["O", 0.4519, 0.1739, 0.7346], ["Ti", 0.8641, 0.5124, 0.7123], ["O", 0.0428, 0.3815, 0.8089], ["O", 0.2464, 0.1667, 0.6579], ["O", 0.1214, 0.1189, 0.9828], ["O", 0.2442, 0.0883, 0.7316], ["O", 0.9968, 0.4198, 0.8945], ["O", 0.6853, 0.5459, 0.6049], ["O", 0.628, 0.6353, 0.4505], ["Ti", 0.6186, 0.5771, 0.5028], ["O", 0.8994, 0.9799, 0.5616], ["P", 0.2419, 0.2779, 0.6324], ["Ti", 0.4528, 0.3118, 0.92], ["O", 0.5223, 0.784, 0.7156], ["O", 0.554, 0.9061, 0.563], ["O", 0.9223, 0.2462, 0.9636], ["O", 0.3846, 0.8763, 0.4531], ["O", 0.6347, 0.0167, 0.6986], ["O", 0.9529, 0.022, 0.4786], ["O", 0.3685, 0.3988, 0.8081], ["O", 0.3625, 0.2043, 0.9002], ["O", 0.6972, 0.0307, 0.9587], ["O", 0.7396, 0.122, 0.5651], ["O", 0.5202, 0.72, 0.6292], ["Ti", 0.5986, 0.0359, 0.5368], ["O", 0.45, 0.7793, 0.96], ["O", 0.8277, 0.259, 0.8142], ["Ti", 0.602, 0.5085, 0.7516], ["O", 0.545, 0.6693, 0.5404], ["O", 0.4515, 0.5811, 0.7492], ["O", 0.5095, 0.1527, 0.5713], ["O", 0.6434, 0.3572, 0.739], ["O", 0.9244, 0.6734, 0.7025], ["O", 0.2601, 0.6202, 0.8093], ["O", 0.3265, 0.6199, 0.6847], ["P", 0.7259, 0.0495, 0.7278], ["O", 0.9942, 0.7103, 0.9429], ["O", 0.1774, 0.151, 0.801], ["O", 0.819, 0.3017, 0.8874], ["O", 0.5688, 0.3155, 0.6206], ["Ti", 0.8226, 0.5373, 0.5749], ["O", 0.0086, 0.795, 0.7621], ["O", 0.5639, 0.5233, 0.6816], ["O", 0.798, 0.7735, 0.4791], ["O", 0.623, 0.6282, 0.9839], ["O", 0.593, 0.2568, 0.8097], ["Ti", 0.7629, 0.2704, 0.7603], ["O", 0.032, 0.4635, 0.6967], ["O", 0.7548, 0.9662, 0.6223], ["O", 0.3549, 0.2774, 0.6031], ["O", 0.0149, 0.1617, 0.8635], ["Ti", 0.27, 0.4554, 0.8492], ["O", 0.1061, 0.2582, 0.7384], ["O", 0.902, 0.1395, 0.6149], ["O", 0.7559, 0.8426, 0.9065], ["O", 0.1428, 0.6228, 0.56], ["O", 0.3958, 0.3789, 0.9784], ["Ti", 0.0633, 0.4112, 0.756], ["Ti", 0.652, 0.4433, 0.6449], ["P", 0.4817, 0.2158, 0.6104], ["O", 0.8044, 0.1613, 0.7189], ["P", 0.0785, 0.6672, 0.6], ["O", 0.2087, 0.0313, 0.8717], ["O", 0.3865, 0.9427, 0.6992], ["O", 0.2043, 0.3198, 0.8605], ["Ti", 0.9448, 0.9412, 0.7712], ["O", 0.2206, 0.7234, 0.4798], ["O", 0.7615, 0.1949, 0.4796], ["Ti", 0.8784, 0.3764, 0.9366], ["O", 0.253, 0.3868, 0.6591], ["O", 0.0974, 0.8299, 0.8508], ["O", 0.3414, 0.343, 0.4532], ["O", 0.7362, 0.5798, 0.7389], ["O", 0.6768, 0.0975, 0.7704], ["O", 0.1607, 0.6133, 0.9809], ["O", 0.4837, 0.9492, 0.7686], ["O", 0.5429, 0.226, 0.9573], ["O", 0.9478, 0.6241, 0.5929], ["Ti", 0.5093, 0.3915, 0.8333], ["Ti", 0.3693, 0.102, 0.6941], ["O", 0.3222, 0.78, 0.883], ["O", 0.2072, 0.4305, 0.9447], ["Ti", 0.8967, 0.8401, 0.9329], ["P", 0.8202, 0.0436, 0.5948], ["Ti", 0.706, 0.2318, 0.8551], ["O", 0.1477, 0.1508, 0.4513], ["O", 0.8772, 0.3833, 0.45], ["Ti", 0.087, 0.5227, 0.9296], ["O", 0.9605, 0.2086, 0.5371], ["O", 0.0915, 0.7917, 0.6097], ["P", 0.4324, 0.8675, 0.7359], ["Ti", 0.8523, 0.1019, 0.5124], ["O", 0.9706, 0.481, 0.9664], ["O", 0.1271, 0.5815, 0.6333], ["Ti", 0.1763, 0.5232, 0.6816], ["O", 0.5076, 0.9516, 0.9025], ["O", 0.1422, 0.6766, 0.7186], ["O", 0.1333, 0.2813, 0.6051], ["O", 0.8818, 0.3781, 0.7467], ["Ti", 0.9654, 0.3024, 0.8518], ["O", 0.5155, 0.4619, 0.4893], ["O", 0.9352, 0.9738, 0.8227], ["O", 0.3326, 0.7934, 0.7541], ["O", 0.4038, 0.1283, 0.8226], ["O", 0.168, 0.5808, 0.8801], ["Ti", 0.507, 0.1156, 0.7816], ["Ti", 0.8423, 0.8396, 0.5274], ["O", 0.282, 0.9588, 0.9541], ["Ti", 0.599, 0.7607, 0.5812], ["O", 0.0349, 0.5501, 0.4779], ["Ti", 0.0506, 0.9925, 0.8648], ["Ti", 0.3008, 0.6217, 0.7537], ["O", 0.9923, 0.5762, 0.7643], ["Ti", 0.3822, 0.8731, 0.9229], ["O", 0.8813, 0.3922, 0.5858], ["O", 0.041, 0.0542, 0.7511], ["O", 0.7012, 0.081, 0.8689], ["O", 0.8662, 0.8758, 0.986], ["Ti", 0.0966, 0.6698, 0.5086], ["O", 0.5186, 0.0508, 0.4882], ["P", 0.1451, 0.1409, 0.7566], ["O", 0.2134, 0.4795, 0.7422], ["O", 0.7606, 0.53, 0.5238], ["O", 0.9924, 0.7805, 0.5197], ["O", 0.5998, 0.4974, 0.8082], ["O", 0.7405, 0.4415, 0.9549], ["Ti", 0.4763, 0.6635, 0.6786], ["O", 0.734, 0.9714, 0.5111], ["Ti", 0.6626, 0.9755, 0.9084]]}, "structure_after_r2scan": {"lattice_angstrom": [[11.361, 0.0, 0.0], [0.0, 11.361, 0.0], [0.0, 0.0, 32.786]], "sites_fractional": [["Ge", 0.0381, 0.0518, 0.4312], ["Ge", 0.2458, 0.2521, 0.4234], ["Ge", 0.9779, 0.4873, 0.4309], ["Ge", 0.2762, 0.778, 0.4317], ["Ge", 0.4776, 0.9925, 0.4364], ["Ge", 0.7785, 0.2709, 0.4306], ["Ge", 0.4554, 0.4496, 0.4384], ["Ge", 0.7241, 0.7352, 0.4298], ["Ge", 0.1208, 0.3854, 0.387], ["Ge", 0.3765, 0.123, 0.3876], ["Ge", 0.1287, 0.8852, 0.3922], ["Ge", 0.378, 0.6181, 0.395], ["Ge", 0.616, 0.3706, 0.3941], ["Ge", 0.8857, 0.1355, 0.3867], ["Ge", 0.623, 0.8881, 0.3925], ["Ge", 0.8722, 0.6304, 0.3896], ["Ge", 0.0045, 0.2571, 0.3435], ["Ge", 0.2502, 0.9998, 0.3453], ["Ge", 0.0025, 0.7547, 0.3479], ["Ge", 0.2528, 0.5071, 0.3466], ["Ge", 0.5035, 0.2486, 0.3462], ["Ge", 0.7536, 0.0036, 0.3474], ["Ge", 0.5014, 0.7495, 0.3491], ["Ge", 0.7445, 0.4982, 0.3483], ["Ge", 0.125, 0.125, 0.3032], ["Ge", 0.375, 0.375, 0.3032], ["Ge", 0.125, 0.625, 0.3032], ["Ge", 0.375, 0.875, 0.3032], ["Ge", 0.625, 0.125, 0.3032], ["Ge", 0.875, 0.375, 0.3032], ["Ge", 0.625, 0.625, 0.3032], ["Ge", 0.875, 0.875, 0.3032], ["Ge", 0.0, 0.0, 0.2599], ["Ge", 0.25, 0.25, 0.2599], ["Ge", 0.0, 0.5, 0.2599], ["Ge", 0.25, 0.75, 0.2599], ["Ge", 0.5, 0.0, 0.2599], ["Ge", 0.75, 0.25, 0.2599], ["Ge", 0.5, 0.5, 0.2599], ["Ge", 0.75, 0.75, 0.2599], ["Ge", 0.125, 0.375, 0.2166], ["Ge", 0.375, 0.125, 0.2166], ["Ge", 0.125, 0.875, 0.2166], ["Ge", 0.375, 0.625, 0.2166], ["Ge", 0.625, 0.375, 0.2166], ["Ge", 0.875, 0.125, 0.2166], ["Ge", 0.625, 0.875, 0.2166], ["Ge", 0.875, 0.625, 0.2166], ["Ge", 0.0, 0.25, 0.1733], ["Ge", 0.25, 0.0, 0.1733], ["Ge", 0.0, 0.75, 0.1733], ["Ge", 0.25, 0.5, 0.1733], ["Ge", 0.5, 0.25, 0.1733], ["Ge", 0.75, 0.0, 0.1733], ["Ge", 0.5, 0.75, 0.1733], ["Ge", 0.75, 0.5, 0.1733], ["Ge", 0.125, 0.125, 0.1299], ["Ge", 0.375, 0.375, 0.1299], ["Ge", 0.125, 0.625, 0.1299], ["Ge", 0.375, 0.875, 0.1299], ["Ge", 0.625, 0.125, 0.1299], ["Ge", 0.875, 0.375, 0.1299], ["Ge", 0.625, 0.625, 0.1299], ["Ge", 0.875, 0.875, 0.1299], ["Ge", 0.0021, 0.9933, 0.0869], ["Ge", 0.2499, 0.2504, 0.0863], ["Ge", 0.0015, 0.4967, 0.0849], ["Ge", 0.2517, 0.7474, 0.0849], ["Ge", 0.4992, 0.001, 0.0859], ["Ge", 0.751, 0.2496, 0.0873], ["Ge", 0.4977, 0.4998, 0.088], ["Ge", 0.7553, 0.7471, 0.0857], ["Ge", 0.1268, 0.3712, 0.0408], ["Ge", 0.3737, 0.1272, 0.042], ["Ge", 0.1251, 0.8705, 0.0406], ["Ge", 0.3715, 0.6135, 0.0419], ["Ge", 0.6242, 0.3771, 0.0462], ["Ge", 0.877, 0.1218, 0.0464], ["Ge", 0.6229, 0.8708, 0.0443], ["Ge", 0.8788, 0.6198, 0.0396], ["Ge", 0.0188, 0.219, 0.0029], ["Ge", 0.2298, 0.0193, 0.0003], ["Ge", 0.0334, 0.7146, 0.9974], ["Ge", 0.2571, 0.4828, 0.9944], ["Ge", 0.4842, 0.2757, 0.0025], ["Ge", 0.7611, 0.9885, 0.0052], ["Ge", 0.5169, 0.724, 0.0036], ["Ge", 0.7217, 0.5178, 0.0019], ["Ti", 0.2034, 0.7396, 0.8508], ["O", 0.5818, 0.3531, 0.8823], ["O", 0.9819, 0.9731, 0.9102], ["O", 0.4484, 0.1391, 0.6422], ["O", 0.7445, 0.7625, 0.5659], ["Ti", 0.9663, 0.2618, 0.5831], ["O", 0.7837, 0.4561, 0.6673], ["O", 0.7927, 0.969, 0.7393], ["Ti", 0.2605, 0.1843, 0.8477], ["O", 0.3922, 0.4676, 0.8792], ["P", 0.0107, 0.7052, 0.7323], ["O", 0.4388, 0.1964, 0.7298], ["Ti", 0.8588, 0.535, 0.7082], ["O", 0.0348, 0.4042, 0.8048], ["O", 0.2367, 0.2017, 0.6593], ["O", 0.125, 0.1217, 0.9821], ["O", 0.231, 0.0982, 0.73], ["O", 0.9966, 0.438, 0.8933], ["O", 0.6695, 0.5414, 0.601], ["O", 0.6184, 0.622, 0.4389], ["Ti", 0.6204, 0.5983, 0.4965], ["O", 0.8875, 0.9777, 0.5578], ["P", 0.2335, 0.3018, 0.6287], ["Ti", 0.4503, 0.3306, 0.9178], ["O", 0.5186, 0.8024, 0.7114], ["O", 0.5417, 0.9205, 0.5587], ["O", 0.933, 0.253, 0.9598], ["O", 0.3837, 0.8758, 0.4514], ["O", 0.6253, 0.0451, 0.6943], ["O", 0.9504, 0.0234, 0.4749], ["O", 0.357, 0.4174, 0.8064], ["O", 0.3687, 0.2288, 0.8909], ["O", 0.6976, 0.0478, 0.9605], ["O", 0.7334, 0.1233, 0.561], ["O", 0.5098, 0.7298, 0.6249], ["Ti", 0.5916, 0.0469, 0.5324], ["O", 0.451, 0.7729, 0.958], ["O", 0.8133, 0.2845, 0.811], ["Ti", 0.5973, 0.5253, 0.7506], ["O", 0.5371, 0.6834, 0.535], ["O", 0.4469, 0.597, 0.747], ["O", 0.5022, 0.1662, 0.5672], ["O", 0.6379, 0.3723, 0.7396], ["O", 0.9183, 0.6948, 0.6983], ["O", 0.2549, 0.641, 0.807], ["O", 0.3223, 0.6416, 0.6825], ["P", 0.7152, 0.0744, 0.7242], ["O", 0.9926, 0.7223, 0.9423], ["O", 0.1563, 0.1632, 0.7987], ["O", 0.8162, 0.3263, 0.8842], ["O", 0.557, 0.3189, 0.621], ["Ti", 0.8081, 0.5312, 0.5717], ["O", 0.9991, 0.8172, 0.758], ["O", 0.5572, 0.538, 0.6791], ["O", 0.7378, 0.7506, 0.484], ["O", 0.6268, 0.6299, 0.9838], ["O", 0.567, 0.2697, 0.8125], ["Ti", 0.7673, 0.2917, 0.7557], ["O", 0.0287, 0.4866, 0.6924], ["O", 0.7461, 0.9711, 0.6197], ["O", 0.3453, 0.2893, 0.5993], ["O", 0.0003, 0.1815, 0.8606], ["Ti", 0.2589, 0.4745, 0.8475], ["O", 0.105, 0.2787, 0.7357], ["O", 0.8973, 0.1386, 0.6108], ["O", 0.7559, 0.8657, 0.9064], ["O", 0.1234, 0.6441, 0.5571], ["O", 0.3924, 0.3885, 0.9774], ["Ti", 0.0602, 0.4324, 0.7518], ["Ti", 0.6414, 0.4496, 0.6436], ["P", 0.4699, 0.2234, 0.607], ["O", 0.8013, 0.1796, 0.7146], ["P", 0.0523, 0.6867, 0.5956], ["O", 0.1982, 0.0588, 0.8714], ["O", 0.3774, 0.9584, 0.6954], ["O", 0.1907, 0.3373, 0.8576], ["Ti", 0.9316, 0.9621, 0.7674], ["O", 0.2055, 0.7335, 0.4768], ["O", 0.7575, 0.1954, 0.4775], ["Ti", 0.8826, 0.3854, 0.9355], ["O", 0.2451, 0.42, 0.65], ["O", 0.0982, 0.8534, 0.8473], ["O", 0.3422, 0.3458, 0.4524], ["O", 0.7311, 0.5966, 0.7368], ["O", 0.6666, 0.1295, 0.7659], ["O", 0.1565, 0.6257, 0.982], ["O", 0.4833, 0.9698, 0.7632], ["O", 0.532, 0.2332, 0.9535], ["O", 0.9312, 0.6208, 0.5907], ["Ti", 0.4978, 0.4114, 0.8326], ["Ti", 0.356, 0.1191, 0.6912], ["O", 0.3216, 0.7978, 0.8806], ["O", 0.2068, 0.4512, 0.9429], ["Ti", 0.8979, 0.8552, 0.9315], ["P", 0.8121, 0.0444, 0.5912], ["Ti", 0.6971, 0.2569, 0.8538], ["O", 0.1472, 0.1529, 0.45], ["O", 0.8756, 0.382, 0.4482], ["Ti", 0.084, 0.5431, 0.9294], ["O", 0.959, 0.207, 0.5339], ["O", 0.0427, 0.8137, 0.6013], ["P", 0.4291, 0.8868, 0.7316], ["Ti", 0.8507, 0.1011, 0.5085], ["O", 0.9706, 0.4926, 0.9656], ["O", 0.1163, 0.6212, 0.6312], ["Ti", 0.1702, 0.5516, 0.6768], ["O", 0.5098, 0.9628, 0.9055], ["O", 0.1362, 0.7011, 0.7154], ["O", 0.1244, 0.2951, 0.6017], ["O", 0.883, 0.3988, 0.7419], ["Ti", 0.9617, 0.3259, 0.8495], ["O", 0.5145, 0.4805, 0.4872], ["O", 0.9281, 0.9916, 0.8191], ["O", 0.3323, 0.8116, 0.7514], ["O", 0.3825, 0.1345, 0.8148], ["O", 0.1616, 0.6024, 0.8781], ["Ti", 0.4951, 0.1382, 0.7774], ["Ti", 0.8191, 0.8394, 0.5251], ["O", 0.2868, 0.9612, 0.9547], ["Ti", 0.5836, 0.7731, 0.5763], ["O", 0.0334, 0.5461, 0.4768], ["Ti", 0.0441, 0.0133, 0.8617], ["Ti", 0.297, 0.6419, 0.7512], ["O", 0.9856, 0.598, 0.76], ["Ti", 0.3867, 0.8765, 0.9236], ["O", 0.8666, 0.3862, 0.5827], ["O", 0.0218, 0.0791, 0.7461], ["O", 0.6938, 0.1087, 0.8704], ["O", 0.8697, 0.8899, 0.9843], ["Ti", 0.0813, 0.6767, 0.5039], ["O", 0.5147, 0.0591, 0.4836], ["P", 0.1323, 0.1572, 0.7533], ["O", 0.2086, 0.503, 0.7381], ["O", 0.7524, 0.5329, 0.5206], ["O", 0.9617, 0.7786, 0.5085], ["O", 0.5924, 0.5138, 0.8067], ["O", 0.7435, 0.4391, 0.9565], ["Ti", 0.473, 0.6795, 0.6752], ["O", 0.7273, 0.9724, 0.5058], ["Ti", 0.6627, 0.9977, 0.9097]]}, "definitions": "The barrier for holes is the channel's valence edge less the insulator's, and that for electrons is the insulator's conduction edge less the channel's. By our own rule, the glass's valence edge passes over one filled level for every 20 anions, which in oxides usually puts it 0.2 to 0.7 eV under the highest, and with nitrogen can put it further. Its conduction edge passes over up to as many empty levels that are spread over fewer than ten atoms.", "run_times": ["r²SCAN and HSE06 on the channel's crystal in our DFT code (8 atoms): 44 s on 16 vCPUs (Intel Xeon).", "melt, quench and vibrations of the glass with PET-MAD, 6 runs (93 atoms): 1,684 to 2,780 s each on 4 vCPUs (AMD EPYC).", "r²SCAN relaxation of the glass in our DFT code, 6 runs (93 atoms): 206 to 872 s each on 16 vCPUs (AMD EPYC, Intel Xeon).", "levels of the glass in our DFT code, once with HSE06 and twice with dielectric-dependent PBE0, 6 runs (93 atoms): 233 to 575 s each on 16 vCPUs (AMD EPYC, Intel Xeon).", "melt and quench of the insulator on the channel with PET-MAD, 10 runs (228 atoms): 474 to 2,053 s each on 16 vCPUs (AMD EPYC, Intel Xeon).", "r²SCAN relaxation of the stack in our DFT code, 10 runs (228 atoms): 266 to 1,125 s each on 16 vCPUs (AMD EPYC, Intel Xeon)."]}